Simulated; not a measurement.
{"formula": "Rb4U3PuTe8", "space_group": "R-3m", "property": "Bader charges", "method": {"name": "r²SCAN+rVV10, with Bader's analysis of the density", "program": "our DFT code", "known_error": "In our tests on over 100 crystals, our DFT code's and VASP's mean charges of an element differed by 0.01 e in the median, and by about 0.3 e at most, in perchlorates, where our DFT code's match a calculation with all the electrons."}, "notes": ["A Bader charge is not an oxidation state: in a salt it's usually smaller, and in an alloy it also counts how the atoms share the space.", "Our own script averages the atoms' charges, and gives any maximum of the density on a bond between two like atoms of a non-metal or metalloid to those atoms.", "Electrons between the atoms, as in an electride, count as an atom's unless the density has a maximum there.", "The values leave out spin–orbit coupling.", "The remaining notes are on the crystal's structure and ground state.", "A partly filled 5f shell has several states in r²SCAN, and a calculation can end in one that is up to 0.1 eV per atom above the lowest, with another gap and another ranking of the magnetic orders. In our tests, r²SCAN's volumes for metals with moments on uranium, plutonium or americium ran from 6% too small to 15% too large.", "The ground state's moments on uranium and plutonium are the spins alone, without the orbital moments that spin–orbit coupling brings. The real moments on uranium and plutonium, and their order, may be quite different, and in many such metals they vanish.", "r²SCAN+rVV10 can give a metal moments that are too large, or that the real one lacks, and can choose the wrong order."], "caution": "The crystal's structure or ground state is in some doubt; see the notes after the results.", "structure": {"cell": {"a": 9.221, "c": 25.284}, "sites": [["Rb", "3a", 0, 0, 0], ["Rb", "9e", 0.5, 0, 0], ["U", "9d", 0.5, 0, 0.5], ["Pu", "3b", 0, 0, 0.5], ["Te", "6c", 0, 0, 0.2359], ["Te", "18h", 0.1664, 0.8336, 0.0979]], "relaxed_in": "r²SCAN+rVV10", "starting_structure": "a calculated one from the Alexandria database"}, "values": {"mean_charges_e": {"Rb": 0.78, "U": 1.73, "Pu": 1.57, "Te": -1.23}, "mean_basin_volumes_Å3": {"Rb": 29.9, "U": 24.8, "Pu": 24.1, "Te": 50.3}}, "ground_state": {"method": "r²SCAN+rVV10", "program": "our DFT code", "energy_above_hull_meV_per_atom": 0, "magnetic_order": "ferromagnetic"}, "notes_on_the_results": {"notes": ["The remaining notes are on the crystal's structure and ground state.", "DFT can miss strong correlation in the 5f bands of uranium and plutonium, so the real states at the Fermi level may be quite different.", "Spin–orbit coupling takes the ground state's density of states at the Fermi level from 0.22 to 0.26 per eV per atom."]}, "run_times": {"this_property": ["Our DFT code, r²SCAN+rVV10 single point with Bader charges (16 atoms, 8×8×8 k-mesh, spin-polarised): 36 min on 32 vCPUs (Intel Xeon)."]}}